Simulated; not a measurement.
{"formula": "Ti3B4", "space_group": "Immm", "property": "dilute substitutional solute", "of": {"solute": "Si"}, "method": {"name": "r²SCAN supercell, relaxed in a fixed cell and corrected for its strain", "program": "dft", "known_error": "In pure non-magnetic metals, plain r²SCAN missed 22 measured heats of solution by 0.13 eV on average and up to 0.5, 32 changes of volume by 0.6 Å³ and up to 3.8, with transition metals' the worst, and 18 bindings with a vacancy by 0.07 eV and up to 0.2, and all three heats at saturation were 0.3 to 0.7 eV too high; no compound was checked."}, "notes": ["One atom of Si took the place of one of B or Ti in a supercell of 105 atoms that repeats every 9.8 Å, and the atoms were relaxed in the fixed cell. Each of four unlike sites was calculated.", "An element's sites are numbered in the order in which the structure lists them."], "structure": {"cell": {"a": 3.033, "b": 3.256, "c": 13.721}, "sites": [["Ti", "2a", 0, 0, 0], ["Ti", "4j", 0.5, 0, 0.1852], ["B", "4i", 0, 0, 0.4357], ["B", "4j", 0.5, 0, 0.3683]], "relaxed_in": "r²SCAN", "starting_structure": "a calculated one from the Materials Project"}, "values": {"replaces": "B", "site": ["B", "4j", 0.5, 0, 0.3683], "heat_of_solution_from_its_element_eV": -0.32, "chemical_potential_of_the_replaced_atom_for_that_heat_from_its_element_eV": -1.59, "heat_of_solution_at_saturation_eV": 1.44, "change_of_volume_Å3_per_solute_atom": 8.3}, "ground_state": {"method": "r²SCAN", "program": "dft", "energy_above_hull_meV_per_atom": 0, "magnetic_order": "none"}, "notes_on_the_results": {"notes": ["Its heat of solution on B2 is −0.32 eV, counted from Si (space group Fd-3m), so dissolving it gives off heat. That is for the growth of the host that favours the solute most, with a chemical potential, counted from the element at 0 K, of −1.59 eV for B, in equilibrium with solid TiB from the Materials Project. The heat would be 0.46 eV on B1, 2.59 eV on Ti2 and 5.16 eV on Ti1, in the growth that favours each. So those differences needn't be site preferences. The Si prefers the site of B2 to that of Ti2 by 2.97 eV where the host is grown poorest in B, and the site of B2 to that of Ti2 by 2.86 eV where it is poorest in Ti. At saturation the heat on B2 is 1.44 eV, with chemical potentials, counted from the elements at 0 K, of −1.71 eV for Si and −1.54 eV for B, in equilibrium with solid TiB₂ from the Materials Project and solid Ti₅Si₃ from the Materials Project. The higher the heat at saturation, the less dissolves.", "With the Si on B2, relaxing moves the nearest atoms: 2 B by 0.11 Å outwards. The Si ends 0.15 Å off the site, and as nearest neighbours has 2 B at 1.97 Å. By the cell's stress and the host's bulk modulus, each atom of Si would swell the crystal by 8.3 Å³, or 86% of a mean atom's volume. For the fixed cell's strain, 0.03 eV has been taken off its energy there. For a large misfit, larger cells changed the heats by up to 0.2 eV in our three tests, and may change them by more. This state has no moments, and no run started with one on the solute.", "On B1 the Si would change the volume by +8.6 Å³, and has 3 B at 1.94 Å. On Ti2 it would change the volume by −4.0 Å³, and has 7 B at 2.33 to 2.64 Å. On Ti1 it would change the volume by −2.4 Å³, and has 12 B at 2.41 to 2.44 Å.", "No site between the atoms was calculated. Each cell was relaxed again after the Si had been pushed 0.3 Å off its place, so that no symmetry could hold it. That gained no more than 0.02 eV. A lower form may still have been missed. Zero-point motion and the entropy of vibrations are left out."]}, "run_times": {"this_property": ["Choice of a supercell: 2 s on 16 vCPUs (Intel Xeon).", "r²SCAN single point, 11 runs: from 14 s (7 atoms, 2,160 k-points) to 2.4 min (105 atoms, 144 k-points) on 16 vCPUs (AMD EPYC), summing to 14 min.", "r²SCAN relaxation in a fixed cell, 12 runs (105 atoms, 3×3×3 k-mesh): from 35 s (4 steps) to 2.3 min (6 steps) on 16 vCPUs (AMD EPYC), summing to 17 min.", "Together these used 8.2 vCPU-hours.", "Its runs, timed or not, include those on the perfect crystal, but not any shared ones behind its elements' energies and its competing phases."]}}